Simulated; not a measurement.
{"series": "surface segregation, as the crystal changes (dopant: Sb; its sublattice: anion sites; face: (000-1)-2×2 with metal adatoms; cover: none)", "what_changes": "the crystal", "about": "These values are gathered from the members' own records, and the series may have further members that aren't given here. A pair of members is compared in the methods that have both. The methods disagree on it if two put it in opposite orders, each by more than any stated margin, and it's otherwise too close to tell if one is within that margin. Signs are counted likewise. A percentage is null where the mean size is within the margin. Agreement between methods doesn't show that they're right.", "quantities": [{"quantity": "the segregation energy from a deep layer to the lowest site in the outermost layer of the atoms that it replaces, with any cover left in place, in eV", "methods_and_checks": ["Plane-wave PAW DFT on slabs in the DFT code, with no zero-point terms. The structures were relaxed with r²SCAN+rVV10, and any other method is a single point on those. This sort of step missed our check against measurements. Against 6 measured segregation enthalpies on Si(001) and Ge(001), r²SCAN+rVV10 was off by 0.29 eV on average (53% of their mean size), and too low in 4. On the same structures the error was 0.30 eV (53%) in HSE06-D3(BJ), 0.26 eV (47%) in rev-vdW-DF2, 0.28 eV (51%) in RPBE. Of 9 differences over 0.3 eV between those cases, r²SCAN+rVV10 had the right sign in 8, and was off by 0.39 eV (72%) on average. The references are all one laboratory's, from growth that may not have reached equilibrium, and no compound was checked. RPBE has no dispersion term, so can put a state that dispersion binds, as it does a large adsorbed molecule, far too high. The methods' agreement is therefore also counted without it. "], "members": [{"member": "AlN", "note": "Its own record lists a doubt.", "r²SCAN+rVV10": -6.19, "HSE06-D3(BJ)": -5.82, "rev-vdW-DF2": -5.84, "RPBE": -6.03}, {"member": "GaN", "r²SCAN+rVV10": -4.83, "HSE06-D3(BJ)": -4.66, "rev-vdW-DF2": -4.65, "RPBE": -4.84}], "agreement": {"margin": 0.03, "all methods but RPBE": {"on_each_member's_sign": {"agree": 2, "disagree": 0}, "on_each_pair's_order": {"agree": 1, "disagree": 0}}, "all methods": {"on_each_member's_sign": {"agree": 2, "disagree": 0}, "on_each_pair's_order": {"agree": 1, "disagree": 0}}, "HSE06-D3(BJ) against r²SCAN+rVV10": {"on_each_member's_sign": {"agree": 2, "disagree": 0}, "on_each_pair's_order": {"agree": 1, "disagree": 0}, "mean_difference": 0.27, "mean_absolute_difference_as_percent_of_the_mean_size": 4.9, "mean_absolute_difference_in_changes_between_members_as_percent_of_their_mean_size": 14.7}, "rev-vdW-DF2 against r²SCAN+rVV10": {"on_each_member's_sign": {"agree": 2, "disagree": 0}, "on_each_pair's_order": {"agree": 1, "disagree": 0}, "mean_difference": 0.265, "mean_absolute_difference_as_percent_of_the_mean_size": 4.8, "mean_absolute_difference_in_changes_between_members_as_percent_of_their_mean_size": 12.5}, "RPBE against r²SCAN+rVV10": {"on_each_member's_sign": {"agree": 2, "disagree": 0}, "on_each_pair's_order": {"agree": 1, "disagree": 0}, "mean_difference": 0.075, "mean_absolute_difference_as_percent_of_the_mean_size": 1.5, "mean_absolute_difference_in_changes_between_members_as_percent_of_their_mean_size": 12.5}}}, {"quantity": "the segregation energy from a deep layer to the lowest site in the second outermost layer of the atoms that it replaces, with any cover left in place, in eV", "methods_and_checks": ["Plane-wave PAW DFT on slabs in the DFT code, with no zero-point terms. The structures were relaxed with r²SCAN+rVV10, and any other method is a single point on those. This sort of step missed our check against measurements. Against 6 measured segregation enthalpies on Si(001) and Ge(001), r²SCAN+rVV10 was off by 0.29 eV on average (53% of their mean size), and too low in 4. On the same structures the error was 0.30 eV (53%) in HSE06-D3(BJ), 0.26 eV (47%) in rev-vdW-DF2, 0.28 eV (51%) in RPBE. Of 9 differences over 0.3 eV between those cases, r²SCAN+rVV10 had the right sign in 8, and was off by 0.39 eV (72%) on average. The references are all one laboratory's, from growth that may not have reached equilibrium, and no compound was checked. RPBE has no dispersion term, so can put a state that dispersion binds, as it does a large adsorbed molecule, far too high. The methods' agreement is therefore also counted without it. "], "members": [{"member": "AlN", "note": "Its own record lists a doubt.", "r²SCAN+rVV10": -2.66, "HSE06-D3(BJ)": -2.58, "rev-vdW-DF2": -2.63, "RPBE": -2.69}, {"member": "GaN", "r²SCAN+rVV10": -2.4, "HSE06-D3(BJ)": -2.4, "rev-vdW-DF2": -2.43, "RPBE": -2.49}], "agreement": {"margin": 0.03, "all methods but RPBE": {"on_each_member's_sign": {"agree": 2, "disagree": 0}, "on_each_pair's_order": {"agree": 1, "disagree": 0}}, "all methods": {"on_each_member's_sign": {"agree": 2, "disagree": 0}, "on_each_pair's_order": {"agree": 1, "disagree": 0}}, "HSE06-D3(BJ) against r²SCAN+rVV10": {"on_each_member's_sign": {"agree": 2, "disagree": 0}, "on_each_pair's_order": {"agree": 1, "disagree": 0}, "mean_difference": 0.04, "mean_absolute_difference_as_percent_of_the_mean_size": 1.6, "mean_absolute_difference_in_changes_between_members_as_percent_of_their_mean_size": 30.8}, "rev-vdW-DF2 against r²SCAN+rVV10": {"on_each_member's_sign": {"agree": 2, "disagree": 0}, "on_each_pair's_order": {"agree": 1, "disagree": 0}, "mean_difference": 0.0, "mean_absolute_difference_as_percent_of_the_mean_size": 1.2, "mean_absolute_difference_in_changes_between_members_as_percent_of_their_mean_size": 23.1}, "RPBE against r²SCAN+rVV10": {"on_each_member's_sign": {"agree": 2, "disagree": 0}, "on_each_pair's_order": {"agree": 1, "disagree": 0}, "mean_difference": -0.06, "mean_absolute_difference_as_percent_of_the_mean_size": 2.4, "mean_absolute_difference_in_changes_between_members_as_percent_of_their_mean_size": 23.1}}}]}